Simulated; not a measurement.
{"material": "amorphous SiO₂/largely crystalline HfO₂ with an oxide layer of 50% Gd and 50% Sm, at 3.6×10¹⁴ cations/cm²", "family": "thinner and thicker dipole layers between amorphous silica and largely crystalline hafnia", "design": {"dopant": "Sm", "codopant": "Gd", "share": 50, "cations": 4}, "added_cations_1e14_per_cm2": {"Gd": 1.81, "Sm": 1.81}, "method": "Learned potentials made this structure. NEP89 quenched the two films, and PET-MAD relaxed them, and then, with every mass set to 25 u, melted the middle of the stack at 5000 K, held it at 3200 K for 4.5 ps, cooled it to 1400 K in 9 ps and then to 100 K, and relaxed it. r²SCAN in VASP at 420 eV (PAW, Γ point, dipole correction) then relaxed it for up to 12 steps, towards 0.12 eV/Å. Atoms tagged 0 stayed where the potentials put them, and those tagged 2 moved as one body. A threshold shift is the vacuum step of a blank, which is the same stack with a layer of HfO₂, less this stack's. The learned potential is poor for open 4f shells, so it melted Y in place of Gd, and only the DFT relaxation tells the two apart. There Gd is trivalent, with its 4f electrons held in the core, so their levels are left out of the gap. The learned potential is poor for open 4f shells, so it melted Y in place of Sm, and only the DFT relaxation tells the two apart. There Sm is trivalent, with its 4f electrons held in the core, so their levels are left out of the gap. Our DFT code has no PAW file of Eu, Gd or Yb with 4f in the core, so VASP calculated these cells. The undoped ones are our DFT code's. The blank's layer has as many cations as this one. What HSE06 adds to the blank is taken from a blank with eight. No cell was tested for whether bonds still join the silica to the hafnia.", "check_against_measurements": "At this dose the method failed its check. With La, Al and Y, mean shifts from the blank were 0.165 V off, where predicting no shift gives 0.166, though the three came out in the measured order. From the stack with no layer, which wasn't the check's zero, they were 0.05 V off. The measured values were interpolated or scaled from other doses, and the other elements and quantities are unchecked at this one. Measured with Gd alone, in other stacks: about −0.35 V from a cap of unknown dose, though +0.11 V without the gate's silicon overlayer (Caraveo-Frescas et al., Applied Physics Letters, 2012). No measured shift was compared for Sm.", "limits": "There is no silicon channel, gate metal or fixed charge, and the layer was put at the interface by hand. The potentials have no explicit long-range electrostatics. PET-MAD's energies favour large dipoles more than r²SCAN's do, so it probably exaggerates differences between layers. The slab's free faces can set its gap. The melt's height is fixed by an assumed volume for each oxide, which the added thickness mostly repeats.", "note": "This is one small glass. Its step scatters from glass to glass by 0.6 to 1.2 V, depending on the layer, so only the mean of many is a prediction. A state's shares are of its weight inside VASP's PAW spheres, and another division would give other shares.", "caution": "Some of these results are doubtful; see the notes after them.", "zero_of_the_shifts": "The blank only adds HfO₂ to HfO₂, which should shift nothing, yet its vacuum step lies 0.21 ± 0.05 V from that of the stack with no layer, for an unknown cause. So the zero of these shifts is unsure by about that much, and those from the blank were mostly more negative than the measured ones.", "threshold_shift_of_all_cells_V": {"mean": -0.301, "standard_error": 0.076, "cells": 128, "mean_from_the_stack_with_no_layer": -0.088}, "r2SCAN": {"vacuum_step_hafnia_less_silica_eV": -1.642, "slab_gap_eV": 4.329, "highest_filled_state_shares": {"O": 0.93, "Si": 0.01, "Hf": 0.02, "Gd": 0.04, "Sm": 0.0}, "lowest_empty_state_shares": {"O": 0.15, "Si": 0.0, "Hf": 0.85, "Gd": 0.0, "Sm": 0.0}, "threshold_shift_V": 0.228, "largest_force_left_eV_per_angstrom": 0.335, "dopants": {"Gd": {"effective_coordination_number": 4.93, "oxygen_bond_angstrom": 2.263, "share_of_its_oxygens_on_Si": 0.36, "share_of_its_oxygens_on_Hf": 0.64}, "Sm": {"effective_coordination_number": 5.58, "oxygen_bond_angstrom": 2.33, "share_of_its_oxygens_on_Si": 0.17, "share_of_its_oxygens_on_Hf": 0.83}}, "Si_O_Si_bridges": 47, "oxygens_on_one_Si": 3, "O_O_bonds": 0}, "structure_from_the_learned_potentials": {"cell_angstrom": [10.5, 10.5, 28.0], "elements": "O O O O O Si Si Si Si O Si Si O O O O O O O O Si Si O O Si Si O O O O Si O O Si Si O O Si O O Si Si Si Si O Si O O O O O O Si Si O O O Si O O O O O Si O O O O O Si O O Hf O Hf Hf Hf Hf O O O O O O O O O O O Hf O O O O O O O O O O O O O O Hf Hf Hf O O O O O Hf Hf Hf O O O O O Hf Hf Hf Hf Hf Hf O Hf O Hf Hf O O O O O Hf Hf O O Hf O O O O Gd O Sm Sm O Gd O O O", "tags": "0110100111100100111001010110001111000011111110111000011100000000001110012211112111212112212221211212122112122121212112121221222211221111212221121111111111", "positions_angstrom": [[1.5, 6.109, 8.788], [9.602, 1.936, 12.083], [10.287, 9.771, 12.017], [9.453, 1.032, 5.462], [10.024, 7.109, 12.21], [4.208, 8.184, 6.467], [9.647, 2.476, 6.256], [9.055, 5.792, 11.587], [0.45, 8.311, 11.664], [3.644, 9.316, 10.529], [7.02, 4.616, 9.686], [3.072, 6.487, 8.655], [7.533, 4.379, 8.158], [9.59, 4.664, 12.716], [8.498, 3.562, 5.843], [2.8, 2.696, 7.781], [2.23, 1.618, 10.073], [1.262, 3.266, 12.057], [4.884, 7.487, 12.076], [9.347, 2.106, 7.82], [7.524, 4.675, 6.571], [10.326, 3.182, 12.85], [7.769, 8.031, 7.9], [3.804, 3.11, 11.601], [6.704, 9.218, 7.93], [0.164, 6.93, 9.145], [7.529, 6.483, 12.328], [3.265, 4.152, 5.696], [8.193, 6.123, 6.187], [9.105, 8.671, 5.66], [2.425, 2.21, 11.6], [6.267, 2.448, 12.599], [9.068, 0.479, 9.992], [5.368, 3.397, 11.611], [9.963, 10.041, 5.973], [0.976, 9.902, 5.454], [5.645, 8.907, 6.745], [2.952, 1.328, 8.645], [5.507, 0.449, 11.273], [10.295, 2.895, 14.432], [6.033, 6.346, 11.635], [3.466, 7.898, 11.253], [9.197, 0.452, 11.631], [6.265, 0.769, 12.666], [9.61, 6.092, 10.014], [2.338, 2.895, 6.224], [7.778, 0.177, 12.431], [3.456, 6.677, 10.211], [6.229, 6.062, 10.038], [3.351, 7.867, 7.82], [0.69, 3.065, 6.092], [9.98, 10.101, 7.595], [4.397, 5.188, 6.334], [4.909, 10.183, 10.022], [5.947, 9.144, 9.36], [5.527, 4.907, 12.359], [5.934, 4.643, 6.131], [2.359, 10.478, 6.069], [3.961, 5.355, 7.903], [3.424, 9.337, 5.647], [2.252, 0.192, 7.701], [2.692, 1.472, 5.474], [4.458, 0.77, 8.909], [8.807, 7.499, 6.793], [10.143, 7.243, 7.656], [4.354, 6.725, 5.72], [0.589, 8.231, 10.033], [8.103, 4.52, 10.853], [5.905, 3.478, 10.085], [9.003, 0.622, 8.377], [7.481, 0.161, 7.947], [2.098, 8.115, 12.175], [4.16, 4.933, 22.118], [5.31, 3.182, 22.542], [8.526, 8.503, 18.324], [5.731, 3.105, 17.102], [0.55, 6.67, 17.3], [0.896, 9.946, 16.877], [0.059, 3.192, 22.546], [5.48, 6.357, 15.064], [4.311, 3.077, 18.576], [1.841, 3.244, 18.882], [2.867, 3.19, 22.493], [9.842, 5.215, 16.683], [5.63, 4.934, 20.729], [9.492, 3.06, 18.024], [9.555, 10.431, 18.015], [5.629, 8.435, 20.726], [0.056, 10.191, 22.541], [5.788, 10.21, 17.285], [8.114, 10.189, 22.492], [8.156, 8.439, 20.535], [5.63, 1.437, 20.724], [7.138, 4.902, 16.695], [2.865, 10.187, 22.489], [7.029, 3.267, 18.83], [4.596, 8.551, 16.68], [2.909, 1.442, 20.534], [4.338, 10.19, 18.688], [2.907, 8.441, 20.529], [10.0, 8.352, 16.782], [5.307, 10.186, 22.539], [5.304, 6.684, 22.541], [7.084, 6.622, 18.76], [3.613, 4.903, 15.232], [1.495, 10.192, 21.016], [3.014, 1.483, 18.394], [8.158, 4.938, 20.537], [0.055, 6.688, 22.542], [2.035, 8.159, 16.861], [8.113, 6.692, 22.492], [4.59, 4.953, 17.048], [6.748, 3.186, 21.017], [8.37, 1.505, 18.45], [1.498, 3.192, 21.018], [7.07, 10.166, 18.898], [4.378, 6.763, 18.619], [8.159, 1.441, 20.536], [7.083, 8.5, 16.931], [8.117, 3.189, 22.494], [3.152, 4.882, 18.515], [4.157, 8.435, 22.115], [9.408, 8.439, 22.12], [8.478, 4.926, 18.269], [6.744, 6.686, 21.017], [9.411, 4.938, 22.121], [2.863, 6.691, 22.485], [4.163, 1.435, 22.117], [1.807, 6.644, 18.937], [5.821, 6.751, 17.114], [6.746, 10.187, 21.016], [0.379, 8.441, 20.73], [1.554, 1.402, 16.963], [2.098, 10.043, 15.188], [2.574, 3.271, 15.026], [2.049, 5.156, 16.806], [9.411, 1.441, 22.121], [3.274, 8.418, 18.466], [0.381, 1.444, 20.73], [2.908, 4.936, 20.532], [1.493, 6.69, 21.014], [2.678, 6.41, 14.47], [7.015, 1.413, 16.935], [0.379, 4.94, 20.728], [4.454, 1.317, 16.754], [6.906, 4.901, 14.357], [5.4, 0.289, 13.949], [0.63, 3.367, 16.316], [3.356, 8.302, 14.758], [9.582, 6.719, 18.712], [3.388, 1.305, 14.619], [1.779, 10.049, 18.752], [5.375, 3.54, 15.084], [2.613, 1.06, 12.673]]}, "structure_after_r2SCAN": {"cell_angstrom": [10.5, 10.5, 28.0], "elements": "O O O O O Si Si Si Si O Si Si O O O O O O O O Si Si O O Si Si O O O O Si O O Si Si O O Si O O Si Si Si Si O Si O O O O O O Si Si O O O Si O O O O O Si O O O O O Si O O Hf O Hf Hf Hf Hf O O O O O O O O O O O Hf O O O O O O O O O O O O O O Hf Hf Hf O O O O O Hf Hf Hf O O O O O Hf Hf Hf Hf Hf Hf O Hf O Hf Hf O O O O O Hf Hf O O Hf O O O O Gd O Sm Sm O Gd O O O", "tags": "0110100111100100111001010110001111000011111110111000011100000000001110012211112111212112212221211212122112122121212112121221222211221111212221121111111111", "positions_angstrom": [[1.5, 6.109, 8.788], [9.881, 2.014, 12.108], [10.494, 9.841, 11.99], [9.453, 1.032, 5.462], [10.117, 7.172, 12.17], [4.208, 8.184, 6.467], [9.647, 2.476, 6.256], [9.18, 5.861, 11.487], [0.59, 8.352, 11.629], [3.738, 9.358, 10.672], [7.17, 4.552, 9.718], [3.072, 6.487, 8.655], [7.533, 4.379, 8.158], [9.765, 4.756, 12.681], [8.498, 3.562, 5.843], [2.8, 2.696, 7.781], [2.254, 1.599, 10.082], [1.434, 3.481, 11.844], [5.04, 7.483, 12.038], [9.347, 2.106, 7.82], [7.524, 4.675, 6.571], [10.618, 3.307, 12.775], [7.769, 8.031, 7.9], [3.906, 3.305, 11.26], [6.704, 9.218, 7.93], [0.217, 7.01, 9.113], [7.689, 6.504, 12.236], [3.265, 4.152, 5.696], [8.193, 6.123, 6.187], [9.105, 8.671, 5.66], [2.586, 2.373, 11.504], [6.001, 2.282, 12.706], [9.188, 0.545, 9.987], [5.449, 3.399, 11.629], [9.963, 10.041, 5.973], [0.976, 9.902, 5.454], [5.645, 8.907, 6.745], [2.952, 1.328, 8.645], [5.826, 0.383, 11.093], [10.823, 3.142, 14.353], [6.149, 6.292, 11.658], [3.56, 7.874, 11.274], [9.448, 0.548, 11.602], [6.472, 0.681, 12.522], [9.612, 6.228, 9.951], [2.338, 2.895, 6.224], [8.045, 0.325, 12.413], [3.531, 6.7, 10.188], [6.303, 5.942, 10.077], [3.351, 7.867, 7.82], [0.69, 3.065, 6.092], [9.98, 10.101, 7.595], [4.397, 5.188, 6.334], [4.952, 10.165, 9.985], [5.894, 9.054, 9.306], [5.665, 4.878, 12.433], [5.934, 4.643, 6.131], [2.359, 10.478, 6.069], [3.961, 5.355, 7.903], [3.424, 9.337, 5.647], [2.252, 0.192, 7.701], [2.692, 1.472, 5.474], [4.458, 0.77, 8.909], [8.807, 7.499, 6.793], [10.143, 7.243, 7.656], [4.354, 6.725, 5.72], [0.671, 8.3, 9.99], [8.322, 4.513, 10.827], [6.215, 3.326, 10.202], [9.003, 0.622, 8.377], [7.481, 0.161, 7.947], [2.169, 8.036, 12.13], [5.448, 5.129, 21.903], [6.598, 3.378, 22.328], [9.716, 8.669, 18.125], [6.91, 3.288, 16.91], [1.766, 6.855, 17.131], [2.043, 10.105, 16.713], [1.348, 3.388, 22.332], [6.516, 6.647, 14.934], [5.524, 3.261, 18.373], [3.072, 3.405, 18.676], [4.156, 3.385, 22.279], [10.991, 5.457, 16.49], [6.918, 5.129, 20.514], [10.686, 3.281, 17.868], [10.752, 10.658, 17.778], [6.917, 8.631, 20.512], [1.344, 10.386, 22.327], [6.978, 10.416, 17.128], [9.403, 10.385, 22.278], [9.445, 8.635, 20.32], [6.919, 1.632, 20.509], [8.303, 5.195, 16.569], [4.153, 10.382, 22.275], [8.247, 3.468, 18.625], [5.793, 8.763, 16.58], [4.197, 1.637, 20.32], [5.571, 10.412, 18.521], [4.195, 8.636, 20.315], [11.18, 8.516, 16.64], [6.595, 10.381, 22.324], [6.593, 6.879, 22.327], [8.319, 6.864, 18.588], [4.76, 5.103, 14.977], [2.783, 10.387, 20.802], [4.238, 1.671, 18.17], [9.446, 5.133, 20.322], [1.344, 6.884, 22.328], [3.222, 8.357, 16.742], [9.401, 6.888, 22.278], [5.752, 5.127, 16.837], [8.037, 3.381, 20.802], [9.568, 1.707, 18.238], [2.787, 3.388, 20.804], [8.314, 10.366, 18.698], [5.58, 6.944, 18.436], [9.448, 1.637, 20.321], [8.264, 8.689, 16.752], [9.405, 3.385, 22.279], [4.344, 5.055, 18.292], [5.446, 8.63, 21.9], [10.696, 8.634, 21.906], [9.687, 5.146, 18.095], [8.033, 6.881, 20.803], [10.699, 5.134, 21.906], [4.152, 6.886, 22.271], [5.451, 1.631, 21.903], [3.037, 6.818, 18.746], [6.979, 6.951, 16.97], [8.034, 10.382, 20.802], [1.668, 8.636, 20.516], [2.825, 1.562, 16.654], [2.962, 10.079, 14.958], [3.64, 3.548, 14.697], [3.212, 5.336, 16.62], [10.7, 1.636, 21.907], [4.497, 8.63, 18.283], [1.669, 1.64, 20.516], [4.197, 5.131, 20.318], [2.782, 6.885, 20.799], [3.73, 6.551, 14.3], [8.199, 1.605, 16.752], [1.667, 5.135, 20.514], [5.639, 1.506, 16.536], [8.078, 5.183, 14.309], [5.756, -0.07, 13.754], [1.702, 3.568, 16.038], [4.561, 8.485, 14.602], [10.812, 6.894, 18.548], [4.089, 1.422, 14.478], [3.02, 10.282, 18.564], [6.638, 3.758, 14.944], [2.89, 1.369, 12.688]]}, "notes_on_the_results": {"known_limit": "Where our DFT code holds a lanthanide's 4f shell in the core, it uses pslibrary's PAW files with an added f projector. That projector was set by agreement with VASP, so a repeat in VASP isn't wholly independent. "}, "run_times": ["melt and quench of 2 cells with the learned potential PET-MAD, 64 runs (154 atoms): 2,703 to 4,880 s each on 4 vCPUs (AMD EPYC).", "r²SCAN relaxation in VASP, 128 runs (154 atoms): 825 to 3,685 s each on 16 vCPUs (AMD EPYC, Intel Xeon).", "HSE06 single point in VASP, 4 runs (154 atoms): 1,452 to 1,565 s each on 16 vCPUs (AMD EPYC)."]}